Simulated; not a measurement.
{"formula": "Ba3Zn2Si2", "space_group": "C2/m", "property": "electric field gradients and quadrupole couplings", "method": {"name": "r²SCAN", "program": "dft", "known_error": "In our tests on 74 crystals, 83 quadrupole couplings of various elements lay typically 10% from the measured ones, and within 25% four times in five, though small ones can be far off."}, "notes": ["The gradients are for atoms at rest. Vzz is the tensor's principal value of largest size. A coupling is the size of eQVzz/h, for the isotope's tabulated quadrupole moment Q (Stone, IAEA, INDC(NDS)-0833, 2021). A site's number counts its element's sites in the structure's order."], "caution": "Some of these results are doubtful; see the notes after them.", "values": {"sites": {"Ba1": {"Vzz_1e21_V_per_m2": -8.73, "asymmetry": 0.27, "isotope": "137Ba", "quadrupole_coupling_size_MHz": 49.8, "highest_NQR_line_MHz": 25.2}, "Ba2": {"Vzz_1e21_V_per_m2": 6.03, "asymmetry": 0.86, "isotope": "137Ba", "quadrupole_coupling_size_MHz": 34.4, "highest_NQR_line_MHz": 19.2}, "Zn": {"Vzz_1e21_V_per_m2": 9.75, "asymmetry": 0.53, "Vzz_axis": "at 86° to its shortest bond (to Si)", "isotope": "67Zn", "quadrupole_coupling_size_MHz": 28.8, "highest_NQR_line_MHz": 8.23}, "Si": {"Vzz_1e21_V_per_m2": 2.44, "asymmetry": 0.66}}}, "structure": {"cell": {"a": 12.228, "b": 4.92, "c": 7.719, "beta": 112.86}, "sites": [["Ba", "2a", 0, 0, 0], ["Ba", "4i", 0.1762, 0, 0.6161], ["Zn", "4i", 0.306, 0, 0.0814], ["Si", "4i", 0.4904, 0, 0.6525]], "relaxed_in": "r²SCAN", "starting_structure": "a calculated one from the Alexandria database"}, "ground_state": {"method": "r²SCAN", "program": "dft", "energy_above_hull_meV_per_atom": 76, "magnetic_order": "none"}, "notes_on_the_results": {"notes": ["At Ba1, Ba2 and Si, a coarser mesh of k-points may change the gradient by up to a quarter, or by 0.04 × 10²¹ V/m² where it is small.", "Where the asymmetry is near 1, Vzz's sign and axis say little."]}, "run_times": {"this_property": ["r²SCAN single point with electric field gradients, 2 runs (7 atoms): 16 s (972 k-points) and 31 s (1,944 k-points) on 16 vCPUs (AMD EPYC)."]}}